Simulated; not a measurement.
{"reaction": "SeHEt → SeH + Et", "what": "Loss of Et from ethylhydridoselenium as a radical, in the gas", "ligands": {"Et": "ethyl"}, "about": "Each species is calculated as one uncharged molecule in vacuum, in its lowest form found, whatever its form in a real solid, liquid or vapour. Molecules are chosen to fill series, and some have never been made.", "series": ["Loss of Et from MHEt as a radical, in the gas", "Loss of X from SeHX as a radical, in the gas", "Loss of Et from SeEtZ as a radical, in the gas"], "method": {"program": "The DFT code, in Gaussian basis sets, with all electrons and scalar relativity (X2C).", "structures": "Shapes, conformers and spins were searched with the learned potential OrbMol-v2. The lowest few of each spin were then relaxed in PBE0-D3(BJ), which also gave the harmonic vibrations. That used x2c-TZVPPall on C and H, and the energies' basis on other atoms.", "energies": "Single points on those structures, each with a search for lower electronic states, in x2c-TZVPPall (quadruple zeta from K on) with added diffuse functions, and with no counterpoise correction. Open shells are unrestricted, and so is a singlet where that lowers it. Each species has the spin that is lowest in ωB97M-V, which is the main method. ωB97M(2) is a double hybrid.", "CCSD(T)": "On restricted Hartree–Fock orbitals, in x2c-TZVPPall, plus MP2's change on going to x2c-QZVPPall with added diffuse functions. Hf to Hg instead have cc-pwCVTZ-PP and cc-pwCVQZ-PP, with core potentials. The valence is correlated, with any shells just under it, and the rest is frozen. It isn't extrapolated to a complete basis.", "thermal_terms": "An ideal gas at 1 bar, of rigid rotors with PBE0-D3(BJ)'s unscaled harmonic vibrations. The entropy of modes under about 100 cm⁻¹ is damped by Grimme's formula. Only one conformer counts, so entropies and free energies of floppy molecules are rough. All the methods share these terms, and the spin–orbit shift.", "charges_and_bond_orders": "Intrinsic charges and spin populations come from the DFT code's own form of intrinsic atomic orbitals, and bond orders are Wiberg–Mayer indices in similar orbitals.", "spin_orbit_coupling": "Only degenerate radicals' first-order lowering is counted, from their PBE0 orbitals, or for a free atom from the DFT code's built-in PBE atom."}, "check_against_measurements": "On 36 measured main-group bond enthalpies (nearly all to H, halogens or alkyls, and none of them to Ga or In), ωB97M-V is off by a mean of 10 kJ/mol (3.1%), and passes the marks that were set beforehand. Its changes between like molecules are 18% off, and 40 of the 40 clear ones have the right sign. The other methods' mean errors are PBE0-D3(BJ) 4.7% on 39, r²SCAN-D4 5.4% on 39, ωB97M(2) 3.3%, CCSD(T) 3.3% on 38. Cases that the two ωB97M functionals were probably fitted to don't count for those.", "check_of_the_search": "Of 139 random reactions that were searched again, with 2.5 times the effort and other random starts, 0 of 263 species and 2 of 32 saddles came out over 4 kJ/mol lower. The largest fall in a barrier was 41 kJ/mol (13%). The reaction enthalpies moved by a mean of 0.1 kJ/mol (0.04%). That leaves out 1 whose repeat hadn't ended.", "products_less_reactants": {"enthalpy_at_298_K_kJ_per_mol": {"ωB97M-V": 256.0, "PBE0-D3(BJ)": 256.6, "r²SCAN-D4": 241.7, "ωB97M(2)": 267.0, "CCSD(T)": 261.8}, "agreement": "The 5 values agree on its sign. They span 25 kJ/mol, or 10% of ωB97M-V's.", "its_parts_kJ_per_mol": {"ωB97M-V electronic energy": 282.6, "spin–orbit shift": -10.6, "PBE0-D3(BJ) zero-point energy": -22.4, "heating to 298 K": 6.3}, "PBE0-D3(BJ)_entropy_at_298_K_J_per_mol_K": 156, "ωB97M-V_Gibbs_energy_at_1_bar_kJ_per_mol": {"298 K": 210, "500 K": 178, "700 K": 146}, "D3(BJ)_dispersion's_part_of_PBE0's_value_kJ_per_mol": 7.0}, "the_broken_bond_in_PBE0-D3(BJ)": {"ligand": "Et", "distances_Å": {"Se–C": 1.957}, "bond_order": 1.0, "relaxed_force_constant_N_per_m": 242, "ligand's_intrinsic_charge_e": -0.02, "ligand's_Bader_charge_e": -0.03, "electronic_energy_to_part_the_unrelaxed_fragments_kJ_per_mol": 310, "their_relaxation_afterwards_kJ_per_mol": {"the rest": 0, "the ligand": -27}}, "ceilings_on_the_rate": {"method": "A rough ceiling, as no path was searched: the equilibrium constant, times the rate at which the two products would rejoin if every collision of hard spheres 5 Å across did so, and at most kT/h. A barrier to rejoining, a change of spin or the need to line up makes the real rate lower, perhaps by powers of ten. It's the forward rate alone, in the high-pressure limit, so a small molecule at a reactor's pressure can be far slower, and a surface far faster. The rates aren't checked against measurements, and an error of 10 kJ/mol changes one 8-fold at 300 °C. The methods share their entropies, whose error can be tenfold too, and isn't in the spread.", "200 °C": {"log10_of_the_rate_per_s": {"ωB97M-V": -10.2, "PBE0-D3(BJ)": -10.3, "r²SCAN-D4": -8.6, "ωB97M(2)": -11.4, "CCSD(T)": -10.8}, "spread_across_methods_in_powers_of_ten": 2.8, "in_ωB97M-V": {"set_by": "the products' parting", "ΔH_kJ_per_mol": 257, "log10_of_the_prefactor_of_exp(−ΔH/RT)_per_s": 18.2}}, "300 °C": {"log10_of_the_rate_per_s": {"ωB97M-V": -5.3, "PBE0-D3(BJ)": -5.3, "r²SCAN-D4": -4.0, "ωB97M(2)": -6.3, "CCSD(T)": -5.8}, "spread_across_methods_in_powers_of_ten": 2.3, "in_ωB97M-V": {"set_by": "the products' parting", "ΔH_kJ_per_mol": 257, "log10_of_the_prefactor_of_exp(−ΔH/RT)_per_s": 18.2}}, "400 °C": {"log10_of_the_rate_per_s": {"ωB97M-V": -1.9, "PBE0-D3(BJ)": -1.9, "r²SCAN-D4": -0.7, "ωB97M(2)": -2.7, "CCSD(T)": -2.3}, "spread_across_methods_in_powers_of_ten": 2.0, "in_ωB97M-V": {"set_by": "the products' parting", "ΔH_kJ_per_mol": 257, "log10_of_the_prefactor_of_exp(−ΔH/RT)_per_s": 18.1}}}, "species": [{"species": "SeHEt", "name": "ethylhydridoselenium", "formula": "C2H6Se", "spin": "singlet", "starts_relaxed": {"by the learned potential": 24, "by DFT, until clearly higher": 2}, "in_PBE0-D3(BJ)": {"bonds_to_the_centre": [{"ligand": "H", "count": 1, "distances_Å": {"Se–H": 1.467}, "bond_order": 0.98, "relaxed_force_constant_N_per_m": 344, "ligand's_intrinsic_charge_e": 0.06}, {"ligand": "Et", "count": 1, "distances_Å": {"Se–C": 1.957}, "bond_order": 1.0, "relaxed_force_constant_N_per_m": 242, "ligand's_intrinsic_charge_e": -0.02}], "angles_degrees": {"C–Se–H": [95]}, "centre's_charge_e": {"intrinsic": -0.04, "Bader": 0.15}, "dipole_moment_D": 1.55, "highest_filled_level_eV": -6.46, "orbital_gap_eV": 6.08, "zero_point_energy_kJ_per_mol": 192.7, "entropy_at_298_K_J_per_mol_K": 304, "strongest_harmonic_infrared_bands_[cm⁻¹,km/mol]": [[1269, 28], [2422, 18], [3042, 27], [3114, 24], [3150, 15]], "atoms_Å": "Se 0.000 0.000 0.000; H -1.446 -0.245 0.025; C -0.427 -0.285 -2.871; C 0.019 0.710 -1.824; H -0.355 0.155 -3.870; H 0.190 -1.184 -2.847; H -1.463 -0.587 -2.713; H -0.586 1.615 -1.835; H 1.058 1.006 -1.970"}}, {"species": "SeH", "name": "selenium monohydride", "formula": "HSe", "spin": "doublet", "⟨S²⟩_in_ωB97M-V": 0.753, "starts_relaxed": {"by the learned potential": 8, "by DFT, until clearly higher": 1}, "in_PBE0-D3(BJ)": {"bonds_to_the_centre": [{"ligand": "H", "count": 1, "distances_Å": {"Se–H": 1.468}, "bond_order": 0.99, "relaxed_force_constant_N_per_m": 346, "ligand's_intrinsic_charge_e": 0.09}], "centre's_charge_e": {"intrinsic": -0.09, "Bader": 0.09}, "centre's_intrinsic_spin_population": 1.02, "dipole_moment_D": 0.48, "highest_filled_level_eV": -6.99, "orbital_gap_eV": 2.6, "zero_point_energy_kJ_per_mol": 14.5, "entropy_at_298_K_J_per_mol_K": 205, "strongest_harmonic_infrared_bands_[cm⁻¹,km/mol]": [[2429, 10]], "atoms_Å": "Se 0.000 0.000 0.000; H -0.220 0.365 1.405"}}, {"species": "Et", "name": "ethyl radical", "formula": "C2H5", "smiles": "[CH2]C", "spin": "doublet", "⟨S²⟩_in_ωB97M-V": 0.753}], "run_times": ["search over shapes, conformers and spins, with the learned potential OrbMol-v2, 3 runs (2 to 9 atoms): 12 to 32 s each on 4 vCPUs (AMD EPYC, Intel Xeon).", "PBE0-D3(BJ) relaxations and vibrations, in the DFT code, 3 runs (2 to 9 atoms): 8 to 59 s each on 4 vCPUs (AMD EPYC).", "single points in four functionals, with PBE0's charges and bond orders, in the DFT code, 3 runs (2 to 9 atoms): 10 to 50 s each on 4 vCPUs (AMD EPYC).", "CCSD(T) in a triple-zeta basis, and MP2 in a quadruple-zeta one, in the DFT code (9 atoms): 19 s on 8 vCPUs (AMD EPYC).", "CCSD(T) in a triple-zeta basis, and MP2 in a quadruple-zeta one, in the DFT code, 2 runs (2 to 7 atoms): 4 to 9 s each on 4 vCPUs (AMD EPYC).", "PBE0-D3(BJ) single points of the two unrelaxed fragments, in the DFT code (2 atoms): 6 s on 4 vCPUs (AMD EPYC)."]}